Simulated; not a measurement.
{"formula": "Zn2PN3", "space_group": "Cmc2_1", "property": "the gap, split-off energies, and Rashba and valley splittings of an insulator", "method": {"name": "a study of the band edges with spin–orbit coupling, starting from the crystal as relaxed in r²SCAN", "program": "dft", "settings": {"functional": "r2SCAN"}, "run_in": "r²SCAN with spin–orbit coupling", "as_run": ["The DFT code calculated the crystal again in r²SCAN with spin–orbit coupling, self-consistently and with no atom moved."], "in_general": "The DFT code finds the band edges self-consistently with spin–orbit coupling, on the ground state's structure. A Rashba or other linear coefficient is half the slope at which the spins' branches part, from where time reversal joins them. In r²SCAN, split-off energies lie typically 5% under the measurements in Carrier and Wei (arXiv:cond-mat/0403409). One giant Rashba splitting matches Sakano's photoemission (arXiv:1205.3005). The gaps are too narrow. The DFT code gives the levels and spins. Our own scripts take their differences and slopes, and take the crystal field out of a split-off energy by Hopfield's model."}, "notes": ["The DFT code calculated the crystal again in r²SCAN with spin–orbit coupling, self-consistently and with no atom moved."], "structure": {"cell": {"a": 9.329, "b": 5.448, "c": 4.931}, "sites": [["Zn", "8b", 0.165, 0.1593, 0], ["P", "4a", 0, 0.3401, 0.4871], ["N", "4a", 0, 0.3811, 0.8335], ["N", "8b", 0.1445, 0.1958, 0.4043]], "relaxed_in": "r²SCAN", "starting_structure": "a calculated one from the Materials Project"}, "values": {"band_gap_with_spin–orbit_coupling_in_r²SCAN_in_eV": 3.12, "split-off_energy_of_the_valence_edge_in_r²SCAN_in_eV": null, "spin_splitting_at_the_valence_edge_in_r²SCAN_in_meV": 6, "linear_coefficient_of_the_valence_edge's_spin_splitting_in_r²SCAN_in_eV_Å": null, "share_of_Rashba's_pattern_in_the_valence_edge's_spins_in_r²SCAN_in_%": null, "share_of_the_valence_edge's_spins_on_one_axis_in_r²SCAN_in_%": null, "overall_share_of_the_valence_edge's_spins_on_one_axis_in_r²SCAN_in_%": null, "split-off_energy_of_the_conduction_edge_in_r²SCAN_in_eV": null, "spin_splitting_at_the_conduction_edge_in_r²SCAN_in_meV": 0, "linear_coefficient_of_the_conduction_edge's_spin_splitting_in_r²SCAN_in_eV_Å": 0.0, "share_of_Rashba's_pattern_in_the_conduction_edge's_spins_in_r²SCAN_in_%": 0, "share_of_the_conduction_edge's_spins_on_one_axis_in_r²SCAN_in_%": null, "overall_share_of_the_conduction_edge's_spins_on_one_axis_in_r²SCAN_in_%": null, "valley_splitting_of_the_valence_edge_in_r²SCAN_in_meV": 6}, "notes_on_the_results": {"notes": ["Band gap with the coupling: 3.12 eV, indirect, from a point near k = (0, 0.67, 0) to Γ, against 3.12 eV without it. Here k is in the reciprocal axes of the conventional cell.", "Without the coupling, neither edge is a threefold level that lies clear of the other bands, so no split-off energy is given.", "Spins at the valence edge: the band's two branches lie 5.6 meV apart. The edge is a valley away from the k-points at which time reversal makes them meet, so it has no linear coefficient.", "Spins at the conduction edge: the band's two branches lie within 1 meV of each other. Near Γ they have no splitting that is linear in k, or one with a coefficient under 0.05 eV Å."]}, "run_times": {"this_calculation": ["r²SCAN+SOC single point with band energies (12 atoms, 72 k-points, with a search for the band edges over many further k-points): 12 s on 16 vCPUs (AMD EPYC)."]}}